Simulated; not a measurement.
{"formula": "Sc4Rh2Cu3", "space_group": "C2/m", "property": "plasma frequency and Fermi velocity", "method": {"name": "r²SCAN", "program": "The DFT code and BoltzTraP2 26.3.1", "known_error": "In our tests on 28 metals, its plasma frequencies missed the measured ones by 13% in the median and were mostly too high, most of all in the magnets Fe and FeSn, at 1.7 and 2.6 times the measured."}, "notes": ["BoltzTraP2 interpolated the bands from 1045 irreducible k-points. The sums over the Fermi surface are at 300 K, without spin–orbit coupling. The plasma frequency is Drude's, unscreened. All electrons are taken to have one mean free path λ, which isn't calculated. Correlations that make electrons heavier are left out."], "structure": {"cell": {"a": 7.931, "b": 4.294, "c": 8.623, "beta": 95.21}, "sites": [["Sc", "4i", 0.025, 0, 0.3302], ["Sc", "4i", 0.34, 0, 0.1128], ["Rh", "4i", 0.3153, 0, 0.7807], ["Cu", "2a", 0, 0, 0], ["Cu", "4i", 0.3406, 0, 0.4698]], "relaxed_in": "r²SCAN", "starting_structure": "a calculated one from the Alexandria database"}, "values": {"plasma_frequency_eV": 3.36, "rms_fermi_velocity_1e5_m_per_s": 3.61, "resistivity_times_mean_free_path_1e-16_ohm_m2": 17.0, "lowest_plasma_frequency_eV": 3.0, "highest_plasma_frequency_eV": 3.94, "resistivity_times_mean_free_path_along_best_axis_1e-16_ohm_m2": 13.0, "resistivity_times_mean_free_path_along_worst_axis_1e-16_ohm_m2": 20.3}, "ground_state": {"method": "r²SCAN", "program": "dft", "energy_above_hull_meV_per_atom": 101, "magnetic_order": "none"}, "notes_on_the_results": {"notes": ["The plasma frequency is 3.94 eV at 13° from [10−1], 3.07 along b and 3.00 at 18° from [101], with a root mean square of 3.36. On their own k-mesh, these sums have 0.54 states per eV and atom at the Fermi level.", "The resistivity times λ is 13.0 × 10⁻¹⁶ Ω m² at 11° from [10−1], 19.8 along b and 20.3 at 16° from [101], with a harmonic mean of 17.0."]}, "run_times": {"this_property": ["r²SCAN single point with band energies, 5 runs (9 atoms, 300 k-points): from 9 s (bands at 320 k-points) to 26 s (bands at 1,045 k-points) on 16 vCPUs, summing to 79 s.", "BoltzTraP2, band interpolation and Boltzmann transport, 3 runs (9 atoms, 5 bands): from 5 s (148 irreducible k-points) to 10 s (1,045 irreducible k-points) on 4 vCPUs (AMD EPYC), summing to 20 s.", "Together these used 22 vCPU-minutes."]}}